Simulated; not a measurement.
{"subject": "A step of wet etching: the In–O bond of In(OH)F(H₂O)–OIn(OH)₂(H₂O), attacked in water by OH⁻, with 3 further water molecules", "context": "The cluster is a free molecule that stands for one site of In₂O₃, with no lattice to hold it. A metal starts with at most four neighbours here, fewer than it has in many solids, and so may react far more easily than its film. Its levels include its uptake of water, which is taken to be fast, so they aren't like for like with a nonmetal's. It can take up only the case's own few waters, which it shares with any second metal, so it may still have too few. The etchant is met in TMAH, KOH and ammonia baths. Clusters and etchants are crossed systematically, so this needn't be a workable etch, and one step's rate isn't a film's etch rate.", "cluster_smiles": "[OH][In]([OH])(<-[OH2])[O:2][In:1]([OH])(<-[OH2])[F]", "etchant_smiles": "[OH-:3]", "numbered_atoms": "1 is the centre, 2 leaves it, and 3 or an atom like it attacks. Protons on N, O, S and halogens are free to move, so the names are of the starting forms.", "total_charge": -1, "method": {"search": "A learned potential (OrbMol-v2), with a correction for the solvent that we fitted to DFT, searched at random for the complexes, intermediates and saddles, with protons passing directly or by way of the other molecules. It kept only paths on which the named etchant breaks the named bond, though a water may bind the centre too, and which leave the cluster's other bonds whole. So an attack by another of the molecules, on another bond or on a capping group may be faster. It also left out structures with a further bridge to a metal, which can be much lower. Most of that search ran on a quicker network that we taught to copy the potential, which then refined the lowest. A second search tried more of the waters on each metal, and other ways of sharing them and their protons, at the minima and saddles of the likelier paths, and a third did so again at those that then seemed to decide the barrier. DFT converged those that seemed clearly lower, and ωB97M-V chose among them. B3LYP-D4 binds each of a metal's ligands about 10 kJ/mol more weakly than ωB97M-V. That, and its liking for H₃O⁺, were then allowed for in choosing those forms, the paths and the side wells. All structures are closed shells, so no path by way of radicals, or of the solid's own electrons and holes, was searched.", "structures_and_vibrations": "B3LYP-D4 in PySCF, in a C-PCM continuum of water with SMD's radii (but at least 2 Å for metals), then converged the lowest candidates, followed each saddle downhill to both its ends by relaxations in short steps, and gave the vibrations, by differences of its forces. Its basis is def2-SVP on H to F, and def2-TZVP on heavier atoms without the main groups' f functions, with diffuse functions on N, chalcogens and halogens. Every structure, vibration and energy here is from DFT or beyond. ", "energies": "Final energies are single points by PySCF, in the def2-TZVPD basis with density fitting, in SMD's continuum of water at 25 °C, with SMD18's radii for Br and I and at least 2 Å for each metal. Elements past Kr have def2's scalar-relativistic core potentials, and there is no other relativity, no spin–orbit coupling and no counterpoise correction. The second continuum is C-PCM, with 1.2 times the van der Waals radii (1.32 Å for H, and at least 2.4 Å for metals) and no surface tensions. The values in a vacuum are on the same structures. There most ions with two or more negative charges don't bind their last electrons, which only the basis holds in. CCSD(T) is a composite estimate of its basis limit in a vacuum, with ωB97M-V's solvation energy added: Hartree–Fock in quadruple zeta, MP2's correlation extrapolated from triple and quadruple zeta (both by PySCF), and Psi4's DLPNO-CCSD(T) less its local MP2 in triple zeta, with its normal cut-offs, but for a tight one on pairs and looser ones on triples. The bases are jun-cc-pV(n+d)Z for H, B to F and Al to Cl, cc-pwCVnZ for the d block, and aug-cc-pwCVnZ less its highest diffuse shell for the heavier p block, with core potentials from Cu on. The d block's outer cores and the heavier p block's d shells are correlated, and other cores are frozen. On 14 small reactions of ours, the local approximation was 0.014 eV (0.6% of their mean size) from canonical CCSD(T) on average, and at most 0.04 eV (3%), and bound every complex a little too weakly.", "charges_and_bond_orders": "Charges, Wiberg's bond orders (both in intrinsic atomic orbitals) and frontier levels are ωB97M-V's in SMD. Atoms are numbered by their lines in that point's own structure, and angles are in degrees.", "free_energies": "A free energy adds to each method's energy the zero-point and thermal terms of a rigid rotor and harmonic oscillator, with Grimme's free-rotor entropy for soft modes, at 1 mol/L. Each state is the lowest arrangement that was found for it, with no symmetry number or entropy of conformers, so values are for one bond. Changes of conformer and of hydrogen bonds, the moves of protons away from an intermediate's centre or within the reactants' and products' complexes, and a metal's uptake of water are all taken to be fast.", "barriers_and_rates": "The barrier is the largest rise in free energy along the path, from the separate reactants, their complex, or any intermediate that is reached before that rise's top. B3LYP-D4, with estimated thermal terms, judges which minima off the path are so reached. But where such a minimum seemed deep enough to raise the barrier, and its way in lay within about 30 kJ/mol of that top, ωB97M-V at 25 °C settles it for all methods. Every method's barrier is along the path that is lowest by ωB97M-V, which needn't be its own lowest. Rates are Eyring's, with no tunnelling or recrossing. The continuum is that of pure water at 25 °C at every temperature, which is a rough stand-in for a hot or concentrated bath, and its own entropy is counted in the energy. Bringing molecules together costs a gas's entropy here, so a barrier from the separate reactants probably grows too fast with temperature, by roughly 15 kJ/mol in 100 K, and these rates give no reliable activation energy."}, "known_errors": "These calculations missed their check against measurements, in every method. On 31 measured rates of molecules in water, ωB97M-V's barriers are 13 kJ/mol (17%) off on average, which is over a hundredfold in rate. It orders 49 of 53 clearly different pairs of molecules' rates rightly, but its differences are about as far off as the measured ones are large. Against 19 etch rates of Si, Ge and their compounds, each taken as one site's barrier, it's 27 kJ/mol (30%) off, and orders only 16 of 21 clear pairs rightly, so it doesn't predict selectivities. Its 22 activation energies are 30 kJ/mol (51%) too low on average. No molecule tested an oxidation, fluoride's attack on Si, or any bond of Si or Ge but Si–O, and nothing tested HfO₂, ZrO₂, a low-k film or any III–V compound but AlN. For metals, ωB97M-V's barriers are 15 kJ/mol (29%) too low on average for eight exchanges on dissolved Al and Ga. Against nine etch rates of metals' oxides they are 44 (54%) too low, and order only 8 of 14 clear pairs rightly. Water's own path also runs in such a bath, so a barrier above water's doesn't mean that this etchant slows the step. In our own tests, three new searches in place of the one, with an earlier and less thorough way of following them up, moved 102 barriers by 4 kJ/mol (6%) on average, 13 of them by over 10, and by at most 26. Converging and vibrating the structures again in a triple-zeta basis on every atom moved 21 smaller cases' barriers by 1.2 kJ/mol (1.4%) on average, and by at most 4. The forces leave out the grid's response. Adding it, on a finer grid, moved 34 structures' free energies by 0.3 kJ/mol on average (0.4% of a typical barrier), and by at most 3.", "separate_reactants": {"about": "The zero of every level is the cluster alone at 1 mol/L, and the etchant together with its waters at 1 mol/L, each in the continuum. The cluster's form has OH(In) and OH(In)(In) in place of the named form's O(In)(In) and OH₂(In), since none was found that is clearly lower by ωB97M-V. Its metal has taken up no more water there, so the other levels include any that it then binds.", "cluster": {"centre": "In6", "centre's_charge": 1.7, "centre's_neighbours": [{"atoms": "In6–O5", "group": "OH(In), which leaves", "length_ang": 2.131, "bond_order": 0.41, "charge": -0.91, "hydrogen_bonds_accepted": 0}, {"atoms": "In6–O7", "group": "OH", "length_ang": 2.029, "bond_order": 0.66, "charge": -0.97, "hydrogen_bonds_accepted": 0, "angle_from_the_leaving_atom": 116}, {"atoms": "In6–O8", "group": "OH", "length_ang": 2.073, "bond_order": 0.52, "charge": -0.91, "hydrogen_bonds_accepted": 1, "angle_from_the_leaving_atom": 98}, {"atoms": "In6–F9", "group": "F", "length_ang": 2.057, "bond_order": 0.43, "charge": -0.69, "hydrogen_bonds_accepted": 1, "angle_from_the_leaving_atom": 95}], "highest_filled_eV": -10.816, "lowest_empty_eV": -0.201, "imaginary_modes_counted_as_real_per_cm": ["39i"]}, "etchant_with_its_waters": {"molecules": "OH⁻ + 3 H₂O", "highest_filled_eV": -9.85}}, "mechanism": "hydrolysis, in which the metal's uptake of water isn't counted as a step of its own", "lowest_path_found": [{"point": "the reactants' complex", "molecules": "In₂H₁₂O₉F⁻ + H₂O", "free_energy_at_25_C_kJ_per_mol": {"ωB97M-V": -85.3, "PBE0-D3(BJ)": -65.9, "r²SCAN-D4": -92.8, "LC-ωPBE-D3(BJ)": -71.7, "ωB97M-V in C-PCM": -127.0}, "energy_without_thermal_terms_by_ωB97M-V_kJ_per_mol": -169.2, "centre": "In6", "centre's_charge": 1.56, "centre's_neighbours": [{"atoms": "In6–O5", "group": "OH(In), which leaves", "length_ang": 2.193, "bond_order": 0.35, "charge": -0.91, "hydrogen_bonds_accepted": 0}, {"atoms": "In6–O7", "group": "OH", "length_ang": 2.105, "bond_order": 0.52, "charge": -1.03, "hydrogen_bonds_accepted": 0, "angle_from_the_leaving_atom": 168}, {"atoms": "In6–O8", "group": "OH₂", "length_ang": 2.354, "bond_order": 0.23, "charge": -0.75, "hydrogen_bonds_accepted": 0, "angle_from_the_leaving_atom": 80}, {"atoms": "In6–F9", "group": "F", "length_ang": 2.104, "bond_order": 0.4, "charge": -0.75, "hydrogen_bonds_accepted": 0, "angle_from_the_leaving_atom": 89}, {"atoms": "In6–O10", "group": "OH", "length_ang": 2.137, "bond_order": 0.44, "charge": -0.94, "hydrogen_bonds_accepted": 1, "angle_from_the_leaving_atom": 88}, {"atoms": "In6–O11", "group": "OH₂", "length_ang": 2.308, "bond_order": 0.26, "charge": -0.77, "hydrogen_bonds_accepted": 0, "angle_from_the_leaving_atom": 89}]}, {"point": "saddle 1", "what": "Between the two ends of its descents, In6–O5 breaks.", "unstable_mode_per_cm": "100i", "that_mode_mostly_changes": ["O5–In6"], "free_energy_at_25_C_kJ_per_mol": {"ωB97M-V": -50.0, "PBE0-D3(BJ)": -36.8, "r²SCAN-D4": -63.1, "LC-ωPBE-D3(BJ)": -38.7, "ωB97M-V in C-PCM": -89.4}, "energy_without_thermal_terms_by_ωB97M-V_kJ_per_mol": -136.7, "centre": "In6", "centre's_charge": 1.6, "centre's_neighbours": [{"atoms": "In6–O5", "group": "OH(In), which leaves", "length_ang": 2.982, "bond_order": 0.08, "charge": -0.91, "hydrogen_bonds_accepted": 1}, {"atoms": "In6–O7", "group": "OH₂", "length_ang": 2.219, "bond_order": 0.33, "charge": -0.77, "hydrogen_bonds_accepted": 0, "angle_from_the_leaving_atom": 88}, {"atoms": "In6–O8", "group": "OH", "length_ang": 2.102, "bond_order": 0.49, "charge": -0.93, "hydrogen_bonds_accepted": 1, "angle_from_the_leaving_atom": 85}, {"atoms": "In6–F9", "group": "F", "length_ang": 2.094, "bond_order": 0.39, "charge": -0.69, "hydrogen_bonds_accepted": 1, "angle_from_the_leaving_atom": 72}, {"atoms": "In6–O10", "group": "OH", "length_ang": 2.07, "bond_order": 0.58, "charge": -1.0, "hydrogen_bonds_accepted": 0, "angle_from_the_leaving_atom": 161}, {"atoms": "In6–O11", "group": "OH₂", "length_ang": 2.269, "bond_order": 0.27, "charge": -0.76, "hydrogen_bonds_accepted": 0, "angle_from_the_leaving_atom": 55}]}, {"point": "the products' complex", "molecules": "InH₇O₅ + InH₅O₄F⁻ + H₂O", "free_energy_at_25_C_kJ_per_mol": {"ωB97M-V": -61.9, "PBE0-D3(BJ)": -52.1, "r²SCAN-D4": -73.3, "LC-ωPBE-D3(BJ)": -54.2, "ωB97M-V in C-PCM": -92.0}, "energy_without_thermal_terms_by_ωB97M-V_kJ_per_mol": -139.7, "centre": "In6", "centre's_charge": 1.58, "centre's_neighbours": [{"atoms": "In6–O5", "group": "OH₂(In), which leaves", "length_ang": 3.99, "bond_order": 0, "charge": -0.77, "hydrogen_bonds_accepted": 0}, {"atoms": "In6–O7", "group": "OH", "length_ang": 2.077, "bond_order": 0.57, "charge": -1.01, "hydrogen_bonds_accepted": 0}, {"atoms": "In6–O8", "group": "OH₂", "length_ang": 2.279, "bond_order": 0.28, "charge": -0.77, "hydrogen_bonds_accepted": 0}, {"atoms": "In6–F9", "group": "F", "length_ang": 2.131, "bond_order": 0.36, "charge": -0.7, "hydrogen_bonds_accepted": 1}, {"atoms": "In6–O10", "group": "OH", "length_ang": 2.103, "bond_order": 0.48, "charge": -0.92, "hydrogen_bonds_accepted": 1}, {"atoms": "In6–O11", "group": "OH", "length_ang": 2.1, "bond_order": 0.48, "charge": -0.92, "hydrogen_bonds_accepted": 1}]}], "barrier": {"at_25_C_kJ_per_mol": {"ωB97M-V": 35.3, "PBE0-D3(BJ)": 29.2, "r²SCAN-D4": 29.7, "LC-ωPBE-D3(BJ)": 33.1, "ωB97M-V in C-PCM": 37.6}, "range_over_the_methods_kJ_per_mol": 8.4, "that_range_as_percent_of_ωB97M-V's_barrier": 24, "by_ωB97M-V_it_runs": "from the reactants' complex to saddle 1", "its_parts_by_ωB97M-V_kJ_per_mol": {"energy_in_a_vacuum": -9.9, "the_continuum": 42.4, "zero_point_energy": -0.2, "thermal_enthalpy": -3.3, "minus_T_times_entropy": 6.4}, "the_same_rise_by_the_structures'_B3LYP-D4_kJ_per_mol": 37.1}, "rates": [{"celsius": 25, "barrier_by_ωB97M-V_kJ_per_mol": 35.3, "log10_of_the_rate_per_second_with_1_mol_per_L_of_etchant": {"ωB97M-V": 6.6, "PBE0-D3(BJ)": 7.7, "r²SCAN-D4": 7.6, "LC-ωPBE-D3(BJ)": 7.0, "ωB97M-V in C-PCM": 6.2}}, {"celsius": 80, "barrier_by_ωB97M-V_kJ_per_mol": 36.5, "log10_of_the_rate_per_second_with_1_mol_per_L_of_etchant": {"ωB97M-V": 7.5, "PBE0-D3(BJ)": 8.4, "r²SCAN-D4": 8.3, "LC-ωPBE-D3(BJ)": 7.8, "ωB97M-V in C-PCM": 7.1}}], "net_reaction": {"about": "That bond's reaction with the neutral reagent, between separate molecules in the continuum with no explicit water, each at 1 mol/L but for water, which is pure. The form of [OH][In]([OH])(<-[OH2])[O][In]([OH])(<-[OH2])[F] that is used has OH(In) and OH(In)(In) in place of the named form's O(In)(In) and OH₂(In), since none was found that is clearly lower by ωB97M-V. Against eight measured equilibria, ωB97M-V's net reactions are 28 kJ/mol (109%) too favourable for the four in which HF replaces a borate's OH, and 6 (47%) off on average for the rest.", "smiles": "O + [OH][In]([OH])(<-[OH2])[O][In]([OH])(<-[OH2])[F] >> [OH][In]([OH])(<-[OH2])[F] + [OH][In]([OH])([OH])<-[OH2]", "free_energy_at_25_C_kJ_per_mol": {"ωB97M-V": 34.6, "PBE0-D3(BJ)": 38.3, "r²SCAN-D4": 40.4, "LC-ωPBE-D3(BJ)": 35.9, "CCSD(T)": 33.3, "ωB97M-V in C-PCM": 38.4}, "energy_without_thermal_terms_by_ωB97M-V_kJ_per_mol": 71.9}, "starts_in_the_search": 12436, "series": ["M(OH)F(H₂O)–OM(OH)₂(H₂O), in which what changes is the element M", "In(OH)F(H₂O)–OIn(OH)₂(H₂O) with each etchant"], "structures_ang": {"the separate cluster": ["O 1.362 -1.189 -1.980", "In 1.583 -0.942 0.025", "O 3.038 -1.439 1.338", "O -0.219 -1.883 0.859", "O 0.842 1.060 0.247", "In -1.129 1.409 -0.484", "O -1.725 3.348 -0.509", "O -2.070 -0.163 0.486", "F -0.717 0.744 -2.386", "H 0.657 -0.564 -2.248", "H 3.899 -1.431 0.889", "H -0.157 -2.095 1.805", "H -1.025 -1.245 0.742", "H -2.484 3.456 0.086", "H -2.840 -0.479 -0.012", "H 0.984 1.413 1.141"], "the reactants' complex": ["O 1.688 -3.641 -0.531", "In 1.162 -1.656 -0.240", "O 2.314 -0.236 0.806", "O 0.484 -2.319 1.868", "O -0.869 -0.983 -0.376", "In -1.561 0.723 0.816", "O -2.119 2.587 1.618", "O -1.908 1.589 -1.346", "F -3.523 -0.029 0.718", "O -0.990 -0.366 2.564", "O 0.532 1.667 0.585", "O 1.526 -0.826 -2.178", "O 0.632 1.613 -2.177", "H 1.952 -3.759 -1.456", "H 2.445 -0.528 1.720", "H -0.117 -1.546 2.208", "H -0.078 -3.109 1.842", "H -3.050 2.542 1.882", "H -2.257 2.493 -1.295", "H -1.019 1.665 -1.790", "H -0.556 0.216 3.204", "H 0.657 1.866 -0.371", "H 1.251 0.977 0.770", "H 2.464 -0.900 -2.409", "H 1.028 2.140 -2.886", "H 1.028 0.676 -2.239", "H -1.114 -0.859 -1.306"], "saddle 1": ["O 0.275 0.400 3.943", "In -0.104 0.482 1.900", "O 0.554 2.173 0.809", "O 2.099 -0.223 1.617", "O -0.506 -1.314 0.860", "In 0.450 -0.650 -1.885", "O -0.189 1.445 -1.531", "O 2.298 -0.288 -0.951", "F -1.585 -1.126 -2.008", "O 0.968 -0.833 -3.881", "O 0.607 -2.702 -0.929", "O -2.166 1.017 1.761", "O -2.790 1.005 -0.854", "H -0.550 0.570 4.421", "H 1.517 2.262 0.875", "H 2.223 -0.279 0.602", "H 2.240 -1.122 1.954", "H 0.182 1.780 -0.629", "H 2.633 0.580 -1.223", "H -1.173 1.449 -1.385", "H 0.172 -0.991 -4.410", "H 0.208 -2.335 -0.060", "H 1.529 -2.937 -0.735", "H -2.306 1.909 2.111", "H -2.542 0.116 -1.187", "H -2.592 0.991 0.129", "H -1.457 -1.381 0.688"], "the products' complex": ["O 1.863 -0.399 -1.446", "In 1.721 -0.905 0.571", "O 3.500 -1.851 1.047", "O 0.501 -0.915 2.293", "O 0.253 -2.440 -0.185", "In -1.803 0.974 -0.391", "O -3.720 1.729 -0.132", "O -1.714 0.230 1.761", "F -1.710 1.633 -2.415", "O -1.696 -1.039 -0.989", "O -0.202 2.223 0.145", "O 2.032 1.324 0.966", "O 0.153 0.028 -3.523", "H 2.470 0.350 -1.533", "H 3.480 -2.121 1.978", "H -1.628 -1.069 -1.956", "H 0.926 -0.390 2.989", "H -3.980 1.634 0.797", "H -0.825 -0.243 1.992", "H -2.417 -0.411 1.949", "H -0.575 -1.898 -0.509", "H 1.135 1.738 0.659", "H -0.019 2.823 -0.594", "H 2.108 1.520 1.913", "H -0.534 0.637 -3.169", "H 0.746 -0.148 -2.748", "H -0.065 -3.015 0.529"]}, "run_times": ["search by a learned potential (OrbMol-v2) plus a model of solvation (27 atoms): 717 s on 32 vCPUs (AMD EPYC).", "convergence of saddles, with the descents to their ends, by B3LYP-D4 in C-PCM water, in PySCF (27 atoms): 744 s on 16 vCPUs (AMD EPYC).", "relaxation of the lowest candidates by B3LYP-D4 in C-PCM water, in PySCF, 2 runs (27 atoms): 492 to 717 s each on 16 vCPUs (AMD EPYC).", "search by a learned potential (OrbMol-v2) plus a model of solvation, 7 runs (11 to 27 atoms): 52 to 840 s each on 16 vCPUs (AMD EPYC, Intel Xeon).", "vibrations by B3LYP-D4 in C-PCM water, in PySCF, 3 runs (27 atoms): 568 to 930 s each on 32 vCPUs (AMD EPYC, Intel Xeon).", "def2-TZVPD single points in PySCF, in four functionals in SMD water, and in ωB97M-V also in C-PCM and a vacuum, 3 runs (27 atoms): 787 to 863 s each on 8 vCPUs (AMD EPYC, Intel Xeon).", "relaxation of the lowest candidates by B3LYP-D4 in C-PCM water, in PySCF, 2 runs (16 atoms): 191 to 359 s each on 8 vCPUs (AMD EPYC).", "vibrations by B3LYP-D4 in C-PCM water, in PySCF, 2 runs (16 atoms): 294 to 314 s each on 16 vCPUs (AMD EPYC).", "def2-TZVPD single points in PySCF, in four functionals in SMD water, and in ωB97M-V also in C-PCM and a vacuum, 6 runs (3 to 16 atoms): 18 to 445 s each on 4 vCPUs (AMD EPYC).", "relaxation of the lowest candidates by B3LYP-D4 in C-PCM water, in PySCF, 5 runs (3 to 11 atoms): 17 to 154 s each on 4 vCPUs (AMD EPYC, Intel Xeon).", "vibrations by B3LYP-D4 in C-PCM water, in PySCF, 4 runs (3 to 11 atoms): 7 to 196 s each on 4 vCPUs (AMD EPYC).", "search by a learned potential (OrbMol-v2) plus a model of solvation, 3 runs (3 to 10 atoms): 10 to 211 s each on 4 vCPUs (AMD EPYC)."]}